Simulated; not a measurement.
{"formula": "Ba3Mn2IrO9", "space_group": "R-3m", "property": "surface energy and band edges", "of": {"face": "(1 0 -1 1)", "terminations": ["BaO, with Ba at 1.06 Å beneath it as cut", "Ba, with O at 0.19 Å beneath it as cut"]}, "method": {"name": "r²SCAN on a slab, with HSE06 for the band edges that are marked so", "program": "dft", "known_error": "Magnets with a gap are untested, and on ten faces of other crystals ionisation energies were on average 0.8 eV too low in r²SCAN and 0.4 eV off in HSE06, and up to 1.7 and 1.1 too low."}, "notes": ["The slab was started in the crystal's magnetic order, and no other was tried at the face.", "The moments are sizes, for each element's outermost atoms, however deep those lie. Each is within a sphere whose radius is about 0.4 of its atom's shortest bond, so a change in that bond at the face changes the value by that alone.", "The cut breaks 28.8 Ba–O (2.83 to 3.11 Å) and 2.4 Mn–O (1.92 Å) bonds per nm², for the two new faces together.", "The slab's two sides differ, so its energy and stress are their means, and any pair of numbers is in the order of the terminations.", "The slab's atoms weren't shaken in DFT, so any distortion that orders the orbitals at the face may have been missed. In our tests with a U on six faces whose ions have a choice of orbitals, shaking lowered two surface energies, by 12 and 23%.", "The slab is bare and stoichiometric. A learned potential (PET-OMat) chose its cut and starting positions, from which r²SCAN relaxed it, with its middle held. A reconstruction may have been missed.", "The remaining notes are on the crystal's structure and ground state.", "The ground state's band edges weren't searched for again with spin–orbit coupling, so its gap with that may be too wide. The ground state's two gaps alone don't show whether spin–orbit coupling has inverted the bands.", "The magnetic orders were compared without spin–orbit coupling, which is strong on Ir, and can change which is lowest.", "r²SCAN can choose the wrong magnetic order, or give one to a crystal that really has none."], "caution": "Some of these results are doubtful; see the notes after them.", "values": {"mean_surface_energy_J_per_m2": 0.78, "ionisation_energy_eV": [2.72, 3.8], "electron_affinity_eV": [2.61, 3.69], "ionisation_energy_hse06_eV": [3.64, 4.46], "electron_affinity_hse06_eV": [2.17, 2.99], "mean_tensile_surface_stress_averaged_over_directions_N_per_m": 1.0, "outer_atoms_move_out_from_slab_middle_A": [{"Ba": -0.22, "O": -0.2}, {"Ba": -0.1}], "moment_within_spheres_of_topmost_atoms_μB": [{"Mn": 2.37, "Ir": 0.43}, {"Mn": 3.01, "Ir": 0.76}], "their_moment_within_spheres_in_the_crystal_μB": [{"Mn": 2.47, "Ir": 0.46}, {"Mn": 2.47, "Ir": 0.46}]}, "structure": {"cell": {"a": 5.662, "c": 21.555}, "sites": [["Ba", "3a", 0, 0, 0], ["Ba", "6c", 0, 0, 0.2222], ["Mn", "6c", 0, 0, 0.3796], ["Ir", "3b", 0, 0, 0.5], ["O", "9e", 0.5, 0, 0], ["O", "18h", 0.1506, 0.8494, 0.5624]], "relaxed_in": "r²SCAN", "starting_structure": "a calculated one from the Materials Project", "slab": {"atoms": 150, "thickness_A": 23.9, "surface_cell": {"a": 5.66, "b": 14.74, "gamma": 90.0}}}, "ground_state": {"method": "r²SCAN", "program": "dft", "energy_above_hull_meV_per_atom": 29, "magnetic_order": "antiferromagnetic"}, "notes_on_the_results": {"notes": ["In r²SCAN+U (U = 1.7 eV on Mn) the crystal has a gap of 0.25 eV. Here it's relaxed and cut without the U, which our slabs keep only for closed shells, or for magnets with a clear gap. The slab's d or f electrons may still have settled in other orbitals than the crystal's, which isn't checked directly.", "The values leave out spin–orbit coupling, which takes the crystal's gap from 0.11 to 0.07 eV, and can move both band edges. If it inverts the bands, the real face may have states that cross the gap.", "Another cut of this face gives 0.78 J/m².", "The remaining notes are on the crystal's structure and ground state.", "Without a U, the gap in r²SCAN of a compound with moments on an open d shell can be several times too narrow."]}, "run_times": {"this_property": ["The learned potential PET-OMat, first guess at the structure, which DFT may not use (30 atoms): 11 s on 4 vCPUs (AMD EPYC).", "The learned potential PET-OMat, screening and relaxations of candidate slabs, 4 runs: from 2.6 min (at most 96 atoms, 1 face) to 6.6 min (at most 200 atoms, 6 faces) on 16 vCPUs, summing to 18 min.", "r²SCAN single point, 24 runs (spin-polarised): from 17 s (30 atoms, 100 k-points) to 30 min (150 atoms, 40 k-points, cell with vacuum) on 16 vCPUs, summing to 3.5 h.", "r²SCAN single point, 4 runs (150 atoms, spin-polarised, cell with vacuum): from 7.7 min to 30 min (both of those: 30 k-points) on 32 vCPUs, summing to 75 min.", "r²SCAN single point (30 atoms, 16 k-points, spin-polarised, cell with vacuum): 61 s on 4 vCPUs (Intel Xeon).", "r²SCAN relaxation in a fixed cell, 12 runs (spin-polarised, cell with vacuum): from 50 s (30 atoms, 16 k-points, 7 steps) to 20 min (150 atoms, 21 k-points, 6 steps) on 16 vCPUs (Intel Xeon), summing to 1.7 h.", "r²SCAN relaxation in a fixed cell, 2 runs (150 atoms, 14 k-points, spin-polarised, cell with vacuum): 23 min (7 steps) and 27 min (11 steps) on 32 vCPUs (Intel Xeon).", "r²SCAN single point with band energies, 2 runs (spin-polarised): 13 s (30 atoms, 50 k-points, bands at 1 k-point) and 27 min (150 atoms, 10 k-points, bands at 18 k-points, cell with vacuum) on 16 vCPUs (Intel Xeon).", "r²SCAN single point with band energies (30 atoms, 25 k-points, bands at 1 k-point, spin-polarised): 42 s on 4 vCPUs (Intel Xeon).", "HSE06 single point with band energies (30 atoms, 25 k-points, bands at 2 k-points, spin-polarised): 2.2 min on 16 vCPUs (Intel Xeon).", "HSE06 single point, 3 runs (spin-polarised, cell with vacuum): from 5.8 min (30 atoms, 16 k-points) to 52 min (90 atoms, 8 k-points) on 16 vCPUs (Intel Xeon), summing to 97 min.", "HSE06 single point, 2 runs (90 atoms, 8 k-points, spin-polarised, cell with vacuum): 32 to 36 min each on 32 vCPUs (Intel Xeon).", "Together these used 226 vCPU-hours.", "These runs were for 5 cuts of its faces together."]}}